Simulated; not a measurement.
{"formula": "Zn3(PO4)2", "space_group": "P2_1/c", "property": "dielectric response", "method": {"name": "r²SCAN perturbation theory, at 0 K", "program": "dft", "known_error": "In our tests against measurements, in r²SCAN, electronic permittivities of main-group and closed-shell compounds were typically 4% too high (65 crystals), and static ones under 20 were 4% off (85, mostly measured at room temperature)."}, "notes": ["The indices and the reflectance, at normal incidence, hold well below the gap and above the vibrations, and the polarisability is by Clausius and Mossotti's relation. A single permittivity is a mean over directions, and the single index and the reflectance follow from the mean electronic permittivity. The principal indices are listed lowest first, and the birefringence is their spread.", "Tensors have x along a and y in the plane of a and b, and a Born tensor is that of the atom at its site's listed position, with a row for each direction of the field. An element's sites are numbered in the structure's order.", "The listed frequencies are harmonic, at Γ and transverse, with each degenerate set given once. Stability away from Γ wasn't calculated.", "The remaining notes are on the crystal's structure and ground state.", "The gap in r²SCAN is typically 20 to 30% too narrow, by our tests."], "structure": {"cell": {"a": 5.042, "b": 8.426, "c": 8.656, "beta": 119.97}, "sites": [["Zn", "2a", 0, 0, 0], ["Zn", "4e", 0.0419, 0.1386, 0.6187], ["P", "4e", 0.3367, 0.6912, 0.3046], ["O", "4e", 0.184, 0.6425, 0.7487], ["O", "4e", 0.1923, 0.5794, 0.1411], ["O", "4e", 0.2753, 0.6315, 0.4503], ["O", "4e", 0.3167, 0.1976, 0.1261]], "relaxed_in": "r²SCAN", "starting_structure": "a calculated one from the Materials Project"}, "values": {"static_permittivity": 10.1, "electronic_permittivity": 2.82, "ionic_permittivity": 7.25, "refractive_index": 1.68, "principal_refractive_indices": [1.65, 1.689, 1.696], "birefringence": 0.046, "reflectance_below_the_gap": 0.064, "electronic_polarisability_Å3_per_formula_unit": 14.3, "static_permittivity_tensor": [[7.93, 0, 1.32], [0, 13.1, 0], [1.32, 0, 9.13]], "electronic_permittivity_tensor": [[2.86, 0, -0.05], [0, 2.85, 0], [-0.05, 0, 2.74]], "born_charges_e": [{"site": "Zn1", "mean": 2.48, "tensor": [[2.4, 0.13, 0.01], [-0.12, 2.69, -0.22], [-0.2, 0.17, 2.35]]}, {"site": "Zn2", "mean": 2.17, "tensor": [[2.17, 0.05, -0.17], [-0.22, 2.34, 0.04], [-0.11, 0.03, 2.0]]}, {"site": "P", "mean": 3.54, "tensor": [[3.91, -0.19, 0.02], [-0.05, 3.24, 0.23], [0.13, 0.17, 3.48]]}, {"site": "O1", "mean": -1.69, "tensor": [[-1.58, -0.43, 0.11], [-0.48, -2.04, -0.44], [0.15, -0.41, -1.46]]}, {"site": "O2", "mean": -1.77, "tensor": [[-1.04, -0.12, -0.03], [-0.2, -1.96, -0.56], [-0.06, -0.57, -2.29]]}, {"site": "O3", "mean": -1.72, "tensor": [[-1.97, -0.23, 0.63], [-0.24, -1.49, 0.31], [0.58, 0.35, -1.69]]}, {"site": "O4", "mean": -1.78, "tensor": [[-2.69, 0.11, -0.56], [0.21, -1.42, -0.04], [-0.6, -0.09, -1.22]]}], "infrared_active_frequencies_cm-1": [68, 77, 97, 106, 108, 122, 126, 132, 155, 168, 171, 207, 208, 238, 238, 268, 270, 313, 316, 338, 338, 439, 443, 503, 512, 550, 558, 583, 596, 619, 635, 946, 955, 988, 1008, 1024, 1035, 1059, 1079], "permittivity_that_each_adds": [1.31, 0.4, 0.23, 0.06, 0.68, 0.07, 0.98, 0.73, 0.05, 0.29, 0.01, 0.67, 0.07, 0.16, 0.0, 0.01, 0.13, 0.16, 0.0, 0.2, 0.11, 0.02, 0.0, 0.01, 0.01, 0.04, 0.03, 0.07, 0.06, 0.08, 0.01, 0.05, 0.03, 0.12, 0.04, 0.17, 0.0, 0.16, 0.01], "other_optical_frequencies_cm-1": [83, 87, 95, 116, 137, 146, 150, 152, 191, 208, 223, 235, 257, 280, 286, 304, 345, 351, 433, 441, 483, 499, 554, 555, 592, 601, 616, 626, 949, 965, 1015, 1021, 1035, 1076, 1093, 1119], "highest_polar_longitudinal_frequency_cm-1": 1167}, "ground_state": {"method": "r²SCAN", "program": "dft", "energy_above_hull_meV_per_atom": 0, "magnetic_order": "none"}, "notes_on_the_results": {"notes": ["Of the 7.25 that the ions add to the mean permittivity, 1.31 comes from the vibration at 68 cm⁻¹ (kinetic energy 50% O, 38% Zn and 12% P), 0.98 from that at 126 cm⁻¹ (66% Zn and 29% O) and 0.73 from that at 132 cm⁻¹ (65% O, 20% Zn and 15% P). The polar vibrations' mean frequency, weighted by what each adds and taken over inverse squares, is 111 cm⁻¹.", "The lowest optical vibration's kinetic energy is 50% O, 38% Zn and 12% P, and the highest one's 62% O and 38% P.", "The structure's symmetry forbids piezoelectricity."]}, "run_times": {"this_property": ["r²SCAN DFPT Γ-point phonons, permittivity and Born charges with their ground state (26 atoms, 36 k-points, further k-points of its own for the field's response): 93 s on 16 vCPUs (AMD EPYC)."]}}